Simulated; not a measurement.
{"formula": "MgTiZn2", "space_group": "P4/mmm", "property": "optical response and colour of a metal", "method": {"name": "r²SCAN", "program": "dft", "known_error": "In our tests on 21 metals, its reflectance near 633 nm missed the measured one by 4 percentage points in the median, but by 19 to 28 in copper, TiN and AuAl₂, and in an earlier test by 38 in VN."}, "notes": ["The spectrum is that of independent particles, without local fields or spin–orbit coupling. The free electrons' damping isn't calculated, but taken as 0.1 eV. The transitions between bands are smeared by 0.1 eV, and their lifetimes, which would smooth peaks and dips, are left out.", "A reflectance is a flat surface's at normal incidence, and the colour is that of its mirror reflection in daylight. They and ε are means over polarisations. The film is free-standing and has that mean ε, and the sunlight is AM1.5G. The sphere is far smaller than the wavelength, and a value for a range is a mean over photon energy. The dip is the lowest clear local minimum from 390 to 750 nm, and its place is only rough.", "These are the figures of the magnetic order that is given, and can change much with that order. The plasma energy and colour can be far off if the moments are false.", "The lowest plasmon is taken as the first energy at which ε₁ rises through zero with an ε₂ under 2, or under 5 if that zero is sharp. The strongest peak of energy loss can lie far higher. Over 8 eV ε₁ often grazes zero, so the plasmon can be many eV wide, and another zero could have counted. Its energy hasn't been tested against measurement.", "The remaining notes are on the crystal's structure and ground state.", "r²SCAN can give a metal moments that are too large, or that the real one lacks, and can choose the wrong order."], "caution": "The crystal's structure or ground state is in some doubt; see the notes after the results.", "values": {"unscreened_plasma_energy_of_free_electrons_eV": 4.8, "least_unscreened_plasma_energy_over_polarisations_eV": 4.26, "polarisation_of_plasmon_and_onset": "across c", "lowest_plasmon_eV": 13.8, "interband_onset_eV": null, "reflectance_percent": {"450 nm": 53, "550 nm": 55, "633 nm": 51, "650 nm": 51}, "permittivity_at_633_nm": {"ε1": 6.1, "ε2": 21}, "dip_in_reflectance": {"wavelength_nm": 720, "reflectance_percent": 50}, "interband_ε2": {"0.5 eV": 24, "0.75 eV": 26, "1 eV": 32, "1.25 eV": 30, "1.5 eV": 20, "2 eV": 21, "3 eV": 22, "5 eV": 5.3}, "colour_CIELAB": {"L*": 78, "a*": -3, "b*": 1, "C*": 3}, "sunlight_absorbed_by_an_opaque_piece_percent": 42, "daylight_through_a_10_nm_film_percent": 19, "width_of_hyperbolic_range_eV": 0.0, "absorption_of_a_small_sphere_in_water_um2_per_um3": {"400 to 700 nm": 11, "700 to 1350 nm": 5.6}, "mean_interband_ε2_from_800_to_2500_nm": 27}, "structure": {"cell": {"a": 2.957, "c": 7.391}, "sites": [["Mg", "1a", 0, 0, 0], ["Ti", "1b", 0, 0, 0.5], ["Zn", "2h", 0.5, 0.5, 0.2549]], "relaxed_in": "r²SCAN", "starting_structure": "a calculated one from the Alexandria database"}, "ground_state": {"method": "r²SCAN", "program": "dft", "energy_above_hull_meV_per_atom": 47, "magnetic_order": "ferromagnetic", "kind_of_order_is_decided_in_this_method": false}, "notes_on_the_results": {"notes": ["The free electrons' plasma energy is 4.80 eV (5.0 across c and 4.3 along c). The plasmon is given for light polarised across c, where the crystal conducts best. That polarisation's ε₁ first rises through zero at 0.96 eV, but with an ε₂ of 31 that is too damped to count as a plasmon. The lowest zero that is sharp, or has little loss, is the plasmon at 13.80 eV.", "Up to 8 eV, the mean ε₂ of the transitions between bands has local peaks of 34 at 1.1 eV and 24 at 2.2 eV. For light polarised across c, the ε₂ of the transitions between bands is already over 1 at 0.3 eV, the lowest energy that is looked at, so no onset is given. A clear window, in which it stays under 1 just above the plasmon, is looked for only where the plasmon lies under 5 eV.", "At 633 nm, depending on the polarisation, it reflects 52% across c and 50% along c, a contrast of 2 points.", "The absorption of a small sphere of it in water has no strong, clear peak between 0.5 and 5 eV, but rises to 69 μm² per μm³ by 5 eV. The sphere's plasmon needs ε₁ near −3.5 and a small ε₂.", "From 2.29 eV to 2.47 eV, ε₁ is negative for one polarisation and positive for another, and that is the widest of several such stretches. But to count as hyperbolic it has to be larger in size than ε₂ in both, and no such range is 0.05 eV wide. Within that stretch it comes nearest at 2.36 eV, where ε is −0.51 + 21i across c and 3.5 + 25i along c.", "The remaining notes are on the crystal's structure and ground state.", "The magnetic order is undecided, since the lowest states are too close to rank with confidence."]}, "run_times": {"this_property": ["r²SCAN single point with independent-particle optics (4 atoms, 3,072 k-points, 1,536-point k-mesh for the optics, 50 bands, k·p interpolation between the k-points, spin-polarised): 1.7 min on 4 vCPUs (AMD EPYC)."]}}